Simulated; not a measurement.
{"formula": "Zr3ZnN", "space_group": "Pm-3m", "property": "Bader charges", "method": {"name": "r²SCAN, with Bader's analysis of the density", "program": "our DFT code", "known_error": "In our tests on over 100 crystals, our DFT code's and VASP's mean charges of an element differed by 0.01 e in the median, and by about 0.3 e at most, in perchlorates, where our DFT code's match a calculation with all the electrons."}, "notes": ["A Bader charge is not an oxidation state: in a salt it's usually smaller, and in an alloy it also counts how the atoms share the space.", "Our own script averages the atoms' charges, and gives any maximum of the density on a bond between two like atoms of a non-metal or metalloid to those atoms.", "Electrons between the atoms, as in an electride, count as an atom's unless the density has a maximum there."], "values": {"mean_charges_e": {"Zr": 1.18, "Zn": -1.41, "N": -2.13}, "mean_basin_volumes_Å3": {"Zr": 16.9, "Zn": 24.4, "N": 12.2}}, "structure": {"cell": {"a": 4.434}, "sites": [["Zr", "3c", 0, 0.5, 0.5], ["Zn", "1a", 0, 0, 0], ["N", "1b", 0.5, 0.5, 0.5]], "relaxed_in": "r²SCAN", "starting_structure": "a calculated one from the Alexandria database"}, "ground_state": {"method": "r²SCAN", "program": "our DFT code", "energy_above_hull_meV_per_atom": 108, "magnetic_order": "none"}, "notes_on_the_results": {"notes": ["The remaining notes are on the crystal's structure and ground state.", "The crystal lies 108 meV per atom above another structure of this formula, one from the Materials Project in space group Cmcm."]}, "run_times": {"this_property": ["Our DFT code, r²SCAN single point with Bader charges (5 atoms, 11×11×11 k-mesh): 10 s on 4 vCPUs (AMD EPYC)."]}}